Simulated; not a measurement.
{"material": "amorphous La₅₀Sr₅₀ oxide", "nominal_atomic_percent": {"La": 22.22, "O": 55.56, "Sr": 22.22}, "how_its_cells_were_made": "The learned potential PET-MAD-S 1.6 cooled 6 melts of about 99 atoms (starting temperature 3900 to 4300 K) at 85 to 280 K/ps, with its pressure corrected to DFT's, to 45% of their starting temperature, and then to 300 K in a few ps. VASP, in r²SCAN+rVV10 without spin, then relaxed each glass's atoms and volume at 0 K. Springs kept the hot anions from pairing. So fast a quench leaves more disorder than a real glass has, and the composition may really crystallise or unmix.", "cells": 6, "density": {"method": "The volume that VASP's r²SCAN+rVV10 gave after the learned potential's quench.", "known_error": "It was 4% from the measured density (root mean square) in 45 oxide glasses and dense films.", "g_per_cm3": 5.21}, "thermal_conductivity": {"method": "Calculated by the harmonic theory of Allen and Feldman, in r²SCAN+rVV10 without spin, by our plane-wave PAW DFT code. That relaxed each cell's atoms again at its volume, to 0.003 eV/Å, and found its force constants by perturbation theory, at 500 eV and Γ. They were interpolated to 4×4×4 wavevectors, with the long-ranged forces of the Born charges. A mode's diffusivity sums its couplings to the others by the heat flux, and we gave that sum's delta function a Gaussian's standard deviation of 0.73 to 0.74 meV, which is four spacings of the lower half of the modes. The modes have Bose–Einstein statistics, and the structure is frozen at every temperature. Anharmonicity, the long free paths of sound waves, any electrons' heat and a film's interfaces are left out.", "known_error": "It usually reads low, and it failed its check on films. For about 55 bulk oxide glasses at room temperature, it gave a median 0.8 of the measured value, and 0.65 to 1.1 for eight in ten. About a quarter of those were measured as diffusivities, which we multiplied by our own heat capacities. For 19 oxide and nitride films the median was 0.8 too, but that range was 0.5 to 1.6, and it predicted the changes between one laboratory's films no better than assuming none. In–Zn and In–Ga–Zn oxides read 0.45 to 0.75, and no oxide of Hf or Zr could be checked. Other temperatures are nearly unchecked, and the cold values can be much lower still, as Si₃N₄'s was at 100 K.", "numerical_tests": "In tests on three to fourteen oxide cells each, other k-points, a higher cutoff or HSE06 moved the value at 300 K by under 2%. Twice the atoms moved Al₂O₃'s by 2%, and SiO₂'s by −1 ± 8%. VASP's force constants, with our own sum, agreed within 3% in two cells.", "cautions": ["Some of these results are doubtful; see the notes after them."], "at_300_k_w_per_m_k": 0.672, "its_standard_error_over_the_cells": 0.01, "by_cell_at_300_k_w_per_m_k": {"1": 0.666, "2": 0.695, "3": 0.659, "4": 0.642, "5": 0.661, "6": 0.706}, "thermal_diffusivity_at_300_k_mm2_per_s": 0.349, "by_temperature_w_per_m_k": {"100 K": 0.435, "150 K": 0.545, "200 K": 0.609, "250 K": 0.647, "300 K": 0.672, "400 K": 0.699, "500 K": 0.713, "600 K": 0.72}, "notes_on_the_results": {"cautions": ["In cell 1, the Bragg reflections are near or over our limit for a glass, so there may be some crystalline order.", "In cells 2 and 3, some interpolated modes away from Γ are imaginary, and are left out."]}}, "minimum_thermal_conductivity": {"method": "Cahill and Pohl's formula, for comparison, with the speeds of sound from Voigt's averages of VASP's r²SCAN+rVV10 elastic constants. For those a learned potential proposed how the ions follow a strain.", "known_error": "For about 75 oxides and nitrides, the value at 300 K was a median 1.0 times the measured one, and 0.7 to 1.6 for eight in ten. Such cells' Young's moduli average about a fifth under the measured ones, so the speeds are probably a tenth low.", "longitudinal_and_transverse_speeds_km_per_s": [4.03, 2.03], "at_300_k_w_per_m_k": 0.6, "at_high_temperature_w_per_m_k": 0.63}, "thermodynamics": {"method": "Our harmonic sums over the same r²SCAN+rVV10 modes of our DFT code, at constant volume.", "known_error": "They weren't checked against measurements. They leave out anharmonicity, expansion, the glass transition and the configurational entropy.", "heat_capacity_j_per_g_k": {"100 K": 0.203, "150 K": 0.277, "200 K": 0.323, "250 K": 0.351, "300 K": 0.369, "400 K": 0.39, "500 K": 0.4, "600 K": 0.406}, "vibrational_entropy_at_300_k_j_per_k_and_mole_of_atoms": 28.4, "zero_point_energy_mev_per_atom": 44.3}, "vibrations": {"method": "Our sums over the same harmonic r²SCAN+rVV10 modes and Allen–Feldman diffusivities of our DFT code, with the cells pooled. A participation ratio is 1 where all atoms share a mode's energy equally.", "known_error": "They weren't checked against measurements. In four cells of various glasses, VASP's wavenumbers agreed within about 5 cm⁻¹ (root mean square). So small a cell describes the lowest band poorly, and overstates a localised mode's participation ratio.", "columns": ["per cent of the modes", "their mean diffusivity in mm²/s", "per cent of the conductivity at 300 K", "their mean participation ratio at Γ", "per cent of the infrared intensity at Γ, by the Born charges of every cell"], "by_wavenumber_per_cm": {"0 to 50": [4.1, 0.708, 9.6, 0.26, 0.4], "50 to 100": [13.8, 0.515, 22.9, 0.32, 1.5], "100 to 150": [14.6, 0.441, 20.5, 0.34, 3.5], "150 to 200": [12.8, 0.32, 12.6, 0.39, 10.9], "200 to 250": [11.2, 0.239, 7.9, 0.37, 23.6], "250 to 300": [11.9, 0.252, 8.5, 0.31, 26.8], "300 to 350": [10.7, 0.252, 7.2, 0.31, 17.6], "350 to 400": [6.8, 0.229, 3.9, 0.27, 9.2], "400 to 450": [4.2, 0.236, 2.3, 0.25, 2.6], "450 to 500": [4.4, 0.248, 2.4, 0.25, 1.6], "500 to 550": [4.0, 0.234, 1.8, 0.19, 1.7], "550 to 600": [1.4, 0.132, 0.3, 0.09, 0.6]}}, "dielectric_response": {"method": "Perturbation theory in r²SCAN+rVV10 by our DFT code, on a shifted 2×2×2 mesh, with the ions' part from the harmonic modes at Γ. One soft mode can dominate that part in a cell, so these are medians over every cell.", "known_error": "These weren't themselves checked against measurements. In 356 oxide cells both constants were a median 2% above those of a method in VASP, whose static constant erred by about 25% against measured oxides. That one was 1.6 to 1.8 times too high for five of nine films with much La or Zr, and only 0.4 to 0.6 of the four highest measured constants, those of Nb₂O₅, SrTa₂O₆, LaLuO₃ and a bismuth borate.", "electronic_dielectric_constant": 3.77, "static_dielectric_constant": 19.8, "mean_born_charges_e": {"La": 3.82, "O": -2.49, "Sr": 2.4}}, "notes_on_the_results": {"remarks": ["4 of the 6 melts showed Bragg peaks at first, and ended amorphous only when cooled again, faster."]}, "run_times": ["r²SCAN+rVV10 relaxation, perturbation theory with a field and Allen–Feldman sums in our DFT code, 6 runs (99 atoms): 704 to 984 s each on 16 vCPUs (AMD EPYC)."]}